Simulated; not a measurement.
{"formula": "La2NiScO6", "space_group": "P2_1/c", "property": "magnetic ordering temperature, exchange couplings and magnons", "method": {"name": "r²SCAN+U (U = 2.4 eV on Ni) fit to collinear orders' energies, with a classical Monte Carlo", "program": "The DFT code and UppASD 6.0.2", "known_error": "On oxides and fluorides with a U it was mostly too low, and came within a quarter of the measured ordering temperature for 7 of 9 in our first test but only 1 of 11 in a second, where it gave 0.1 to 2 times the measured one, and it was far too high for a ferromagnetic iodide."}, "notes": ["These values belong to the calculated collinear order, which may well not be the real one, and another order would have others.", "The couplings are from the energies of collinear orders, with the relaxed crystal held. 17 runs were made, in cells of up to 40 atoms. The k-meshes have 36 to 72 points.", "The Curie–Weiss temperature is much rougher than an ordering temperature, and can have the wrong sign where couplings compete.", "A coupling's neighbours are the number of such pairs that an atom of its first site has, on average.", "With the same couplings, quantum spins S would have mean-field and Curie–Weiss temperatures (S + 1)/S times as large as these classical ones.", "With a U the couplings and magnons may still be too strong. Classical spins order too low, which can hide that in the temperature.", "The remaining notes are on the crystal's structure and ground state.", "In our tests on oxides, the gap in r²SCAN with a U missed measured ones by 0.5 eV on average, and was about as often too wide as too narrow.", "r²SCAN+U can choose the wrong magnetic order, or give one to a crystal that really has none."], "caution": "Some of these results are doubtful; see the notes after them.", "structure": {"cell": {"a": 5.514, "b": 5.485, "c": 9.755, "beta": 123.05}, "sites": [["La", "4e", 0.2382, 0.0279, 0.7465], ["Ni", "2a", 0, 0, 0], ["Sc", "2d", 0.5, 0, 0.5], ["O", "4e", 0.1654, 0.2297, 0.4575], ["O", "4e", 0.2211, 0.7109, 0.4549], ["O", "4e", 0.3354, 0.0136, 0.2533]], "relaxed_in": "r²SCAN+U (U = 2.4 eV on Ni)", "starting_structure": "a calculated one from the Alexandria database"}, "values": {"neel_temperature_K": 8.4, "mean_field_temperature_K": 18, "curie_weiss_temperature_K": -3.3, "model_keeps_the_order": null, "magnon_bandwidth_meV": null, "mean_spins_with_what_they_induce_μB": {"Ni": 1.0}, "chief_couplings": [{"pair": "Ni–Ni", "distance_Å": 5.48, "neighbours": 2, "spins": "parallel", "J_meV": 0.03}, {"pair": "Ni–Ni", "distance_Å": 5.51, "neighbours": 2, "spins": "parallel", "J_meV": -0.03}, {"pair": "Ni–Ni", "distance_Å": 5.6, "neighbours": 4, "spins": "half opposed", "J_meV": -0.19}, {"pair": "Ni–Ni", "distance_Å": 5.69, "neighbours": 4, "spins": "half opposed", "J_meV": 0.02}, {"pair": "Ni–Ni", "distance_Å": 7.78, "neighbours": 2, "spins": "parallel", "J_meV": 1.09}, {"pair": "Ni–Ni", "distance_Å": 8.18, "neighbours": 2, "spins": "opposed", "J_meV": -1.18}]}, "ground_state": {"method": "r²SCAN+U", "program": "dft", "energy_above_hull_meV_per_atom": 39, "magnetic_order": "antiferromagnetic"}, "notes_on_the_results": {"notes": ["They are fitted to E = −Σ J e·e over pairs of unit vectors, so a positive J favours parallel spins. There are 6 couplings, out to 8.2 Å, which take in those of longer bonds. The fit has no separate term for one bond within that reach, at 7.78 Å, so its coupling is either missing or taken in by others. The fit misses the energies by 0.02 meV per spin, where those energies span 4.6 meV per spin.", "All of one atom's couplings add up to: Ni +4.55 meV. In such a sum each counts as positive where it favours this order. In the model, parallel spins lie 2.7 meV per spin above this order, with the structure held.", "Cooled in UppASD, the model ends in a spiral or canted state, 0.02 meV per spin below this order. That gain is 0.9% of the cooled state's energy. In that state the Ni–Ni pairs at 5.60 Å that are parallel in this order have a mean cosine of −0.09, and the Ni–Ni pairs at 5.60 Å that are opposed in this order have a mean cosine of −0.09. The gain is under twice what the fit misses its own energies by, so it doesn't show which state is really lower.", "In a classical Monte Carlo (UppASD) the cooled state orders at 8.4 K, against 18 K in mean field. That state isn't the collinear order that was calculated, but is nearly level with it and has no net moment either, so its temperatures are taken for the crystal's."]}, "run_times": {"this_property": ["r²SCAN+U single point, 17 runs (spin-polarised): from 13 s (20 atoms, 72 k-points) to 49 s (40 atoms, 54 k-points) on 16 vCPUs (AMD EPYC), summing to 8.7 min.", "UppASD, classical Heisenberg Monte Carlo temperature scan with the model's ground state (4 spins and 32 couplings per cell, supercells of some thousands of spins): 2.0 min on 16 vCPUs (AMD EPYC).", "Together these used 2.8 vCPU-hours."]}}